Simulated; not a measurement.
{"formula": "K2LiPO4", "space_group": "C2/m", "property": "band gap under pressure", "method": {"name": "r²SCAN, from cells of slightly less and more volume with the shape and atoms relaxed, at 0 K", "program": "dft", "known_error": "In our tests of r²SCAN on nine mostly stiff crystals without moments, the gap's dE/d ln V was on average 1.0 eV from the measured one and its dE/dP 7 meV per GPa, though a soft crystal's error per GPa can be many times that."}, "notes": ["The remaining notes are on the crystal's structure and ground state.", "The gap in r²SCAN is typically 20 to 30% too narrow, by our tests."], "values": {"gap_slope_with_pressure_meV_per_GPa": 144, "gap_slope_with_log_volume_eV": -7.12, "least_direct_gap_slope_with_log_volume_eV": -7.12, "hydrostatic_bulk_modulus_GPa": 49.5}, "structure": {"cell": {"a": 8.097, "b": 7.445, "c": 7.279, "beta": 90.08}, "sites": [["K", "4g", 0, 0.2189, 0], ["K", "4i", 0.2985, 0, 0.3152], ["Li", "4h", 0, 0.1847, 0.5], ["P", "4i", 0.285, 0, 0.7381], ["O", "4i", 0.1085, 0, 0.6546], ["O", "4i", 0.2744, 0, 0.9499], ["O", "8j", 0.1216, 0.3307, 0.3282]], "relaxed_in": "r²SCAN", "starting_structure": "a guess, made by putting other elements into another crystal's structure, and relaxing or resizing it with learned potentials"}, "ground_state": {"method": "r²SCAN", "program": "dft", "energy_above_hull_meV_per_atom": 0, "band_gap_eV": 5.73, "magnetic_order": "none"}, "notes_on_the_results": {"notes": ["With 2% less and more volume (steps of 0.02 in ln V), and the shape and atoms relaxed, the pressure changes by +1.04 and −0.94 GPa, which is a bulk modulus of 49.5 GPa. Each 1% of volume changes a by 0.42%, b by 0.25% and c by 0.32%, and the angles too.", "The r²SCAN gap changes by +143 meV when squeezed and by −142 meV when stretched, so dE/d ln V is −7.12 eV and dE/dP is 143.8 meV per GPa.", "The gap stays direct, so the least direct gap has nearly the same slope."]}, "run_times": {"this_property": ["r²SCAN relaxation in a fixed cell, 9 runs (16 atoms, 192 k-points): from 10 s (5 steps) to 20 s (4 steps) on 16 vCPUs, summing to 2.4 min.", "r²SCAN single point with band energies, 2 runs (16 atoms, bands at 51 k-points): 14 s (36 k-points) and 15 s (45 k-points) on 4 vCPUs (Intel Xeon).", "r²SCAN single point with band energies (16 atoms, 45 k-points, bands at 51 k-points): 5 s on 16 vCPUs (Intel Xeon).", "Together these used 42 vCPU-minutes."]}}